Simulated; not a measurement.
{"formula": "Cs6HBr5", "space_group": "C2/m", "property": "band gap", "method": {"name": "HSE06, without phonons or spin–orbit coupling, but for the values that name the coupling", "program": "dft"}, "notes": ["HSE06's band edges were sought on its k-mesh, at points where the ground state's bands lie at or near their edges, and where its own levels pointed to a narrower gap. So a place that symmetry doesn't fix is usually taken from those bands, and is only rough.", "Coordinates of k are in the reciprocal axes of the conventional cell."], "structure": {"cell": {"a": 8.706, "b": 15.068, "c": 8.694, "beta": 109.62}, "sites": [["Cs", "4i", 0.2323, 0, 0.7574], ["Cs", "8j", 0.2357, 0.1572, 0.2377], ["H", "2a", 0, 0, 0], ["Br", "2d", 0, 0.5, 0.5], ["Br", "4g", 0, 0.3353, 0], ["Br", "4h", 0, 0.1743, 0.5]], "relaxed_in": "r²SCAN+rVV10", "starting_structure": "a calculated one from the Alexandria database"}, "values": {"band_gap_eV": 4.16, "gap_type": "indirect", "valence_top_at": "near k = (0.39, 1, −0.16)", "conduction_bottom_at": "Γ", "least_direct_gap_eV": 4.23, "least_direct_gap_at": "Γ", "band_gap_with_spin_orbit_eV": 4.16}, "ground_state": {"method": "r²SCAN+rVV10", "program": "dft", "energy_above_hull_meV_per_atom": 49, "band_gap_eV": 3.52, "magnetic_order": "none"}, "notes_on_the_results": {"notes": ["Spin–orbit coupling doesn't change the gap in r²SCAN on this structure, and so is taken not to change HSE06's."], "on_the_method": {"known_error": "In our tests on ten ionic halides to which it gave 4 to 6 eV, HSE06 was 1.1 to 2.6 eV narrower than the measured band gap."}}, "run_times": {"this_property": ["HSE06 single point with band energies (12 atoms, 12 k-points, bands at 6 k-points): 27 s on 16 vCPUs (Intel Xeon).", "r²SCAN single point, 2 runs (12 atoms): 10 s (3×3×3 k-mesh) and 20 s (80 k-points) on 4 vCPUs (Intel Xeon).", "r²SCAN single point with band energies, 2 runs (12 atoms, 3×3×3 k-mesh): 15 s (bands at 56 k-points) and 17 s (bands at 76 k-points) on 16 vCPUs (Intel Xeon).", "r²SCAN+SOC single point with band energies (12 atoms, 3×3×3 k-mesh, with a search for the band edges over many further k-points): 8 s on 16 vCPUs (AMD EPYC).", "Together these used 20 vCPU-minutes.", "Of these, the runs added for a study of the band edges with spin–orbit coupling (methods run: r²SCAN, r²SCAN+SOC) used 13 vCPU-minutes.", "A calculation may also rest on runs that weren't added for it."]}}